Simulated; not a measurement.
{"material": "amorphous Si₅₆Zr₂₃Sr₁₆Mg₅ oxynitride with 54% N", "nominal_atomic_percent": {"Mg": 2.08, "N": 31.59, "O": 26.91, "Si": 23.24, "Sr": 6.64, "Zr": 9.55}, "how_its_cells_were_made": "The learned potential PET-MAD-S 1.6 cooled 6 melts of about 101 atoms (starting temperature 3900 to 4300 K) at 85 to 95 K/ps, with its pressure corrected to DFT's, to 45% of their starting temperature, and then to 300 K in a few ps. VASP, in r²SCAN+rVV10 without spin, then relaxed each glass's atoms and volume at 0 K. Springs kept the hot anions from pairing. So fast a quench leaves more disorder than a real glass has, and the composition may really crystallise or unmix.", "cell": "Number 2 of 6. One cell's values scatter about the glass's.", "atoms_in_the_cell": {"Mg": 2, "N": 32, "O": 27, "Si": 24, "Sr": 7, "Zr": 9}, "structure": {"method": "A learned potential's quench, last relaxed in r²SCAN+rVV10 by our DFT code.", "cubic_cell_side_angstrom": 10.94, "positions_angstrom": {"Mg": [[9.7, 10.35, 0.67], [9.18, 2.78, 10.53]], "N": [[0.05, 7.33, 3.1], [2.01, 8.35, 1.2], [8.73, 5.53, 2.31], [4.25, 0.11, 2.12], [4.16, 10.78, 4.69], [5.36, 6.37, 4.49], [9.7, 0.56, 7.4], [9.56, 0.01, 2.55], [1.64, 0.39, 7.21], [4.66, 10.91, 7.66], [3.2, 4.59, 8.47], [10.44, 3.76, 0.96], [1.03, 9.93, 3.96], [2.43, 2.73, 5.4], [5.44, 3.11, 9.47], [2.73, 9.65, 9.46], [0.17, 7.9, 5.72], [10.31, 0.87, 10.28], [4.46, 8.25, 2.57], [1.45, 6.87, 8.16], [1.85, 5.52, 6.07], [9.15, 2.98, 6.0], [8.76, 2.76, 3.09], [0.05, 9.41, 8.74], [6.8, 7.46, 6.85], [9.03, 5.57, 10.34], [6.9, 8.51, 10.84], [5.23, 10.74, 10.24], [10.68, 4.22, 3.94], [7.73, 10.53, 9.06], [3.27, 5.99, 2.37], [8.35, 2.26, 8.71]], "O": [[2.63, 7.81, 4.3], [4.92, 4.26, 1.09], [7.97, 7.68, 4.52], [2.88, 1.03, 0.06], [5.73, 4.73, 7.22], [0.53, 4.56, 9.5], [10.08, 5.8, 6.64], [7.66, 10.94, 0.71], [1.79, 2.44, 9.18], [9.58, 10.2, 5.17], [10.84, 1.47, 4.37], [7.08, 1.31, 6.57], [2.8, 3.4, 2.61], [6.11, 6.35, 9.21], [5.62, 1.82, 0.8], [7.78, 5.38, 5.29], [2.5, 4.23, 0.22], [4.07, 6.81, 7.23], [0.59, 6.32, 0.45], [6.66, 10.44, 3.5], [4.64, 2.48, 7.15], [4.29, 7.18, 0.02], [6.62, 6.19, 0.8], [5.14, 8.52, 8.74], [5.98, 1.84, 3.52], [10.39, 8.54, 0.51], [7.41, 3.71, 0.48]], "Si": [[0.45, 7.65, 1.47], [8.59, 1.8, 7.01], [5.91, 7.18, 10.62], [2.75, 5.94, 7.49], [9.78, 2.77, 4.47], [9.67, 4.11, 2.45], [6.8, 6.72, 5.32], [0.59, 6.56, 6.69], [2.08, 3.96, 9.62], [0.95, 8.21, 4.26], [10.6, 5.1, 10.82], [4.73, 3.84, 8.11], [4.31, 9.9, 8.96], [8.0, 5.33, 0.78], [4.39, 0.69, 0.55], [3.4, 4.49, 1.57], [9.14, 0.63, 9.02], [5.51, 7.18, 7.87], [6.84, 10.13, 10.46], [4.07, 6.97, 3.66], [5.23, 0.41, 3.51], [10.45, 10.81, 3.95], [5.82, 3.29, 0.16], [3.45, 7.49, 1.39]], "Sr": [[7.06, 8.23, 2.4], [6.13, 3.64, 5.02], [7.22, 9.86, 5.94], [8.79, 8.0, 9.19], [0.58, 2.93, 7.09], [1.11, 1.9, 1.58], [8.08, 4.84, 7.81]], "Zr": [[1.94, 4.22, 4.36], [6.05, 1.27, 8.42], [9.56, 6.32, 4.49], [1.45, 0.4, 9.3], [1.35, 8.24, 9.73], [3.38, 1.0, 6.27], [0.11, 10.02, 6.76], [3.08, 9.77, 3.24], [7.77, 1.01, 2.47]]}}, "density": {"method": "The volume that VASP's r²SCAN+rVV10 gave after the learned potential's quench.", "known_error": "It was 4% from the measured density (root mean square) in 45 oxide glasses and dense films.", "g_per_cm3": 3.85}, "thermal_conductivity": {"method": "Calculated by the harmonic theory of Allen and Feldman, in r²SCAN+rVV10 without spin, by our plane-wave PAW DFT code. That relaxed the cell's atoms again at its volume, to 0.003 eV/Å, and found its force constants by perturbation theory, at 500 eV and Γ. They were interpolated to 4×4×4 wavevectors, with the long-ranged forces of the Born charges. A mode's diffusivity sums its couplings to the others by the heat flux, and we gave that sum's delta function a Gaussian's standard deviation of 1.4 meV, which is four spacings of the lower half of the modes. The modes have Bose–Einstein statistics, and the structure is frozen at every temperature. Anharmonicity, the long free paths of sound waves, any electrons' heat and a film's interfaces are left out.", "known_error": "It usually reads low, and it failed its check on films. For about 55 bulk oxide glasses at room temperature, it gave a median 0.8 of the measured value, and 0.65 to 1.1 for eight in ten. About a quarter of those were measured as diffusivities, which we multiplied by our own heat capacities. For 19 oxide and nitride films the median was 0.8 too, but that range was 0.5 to 1.6, and it predicted the changes between one laboratory's films no better than assuming none. In–Zn and In–Ga–Zn oxides read 0.45 to 0.75, and no oxide of Hf or Zr could be checked. Other temperatures are nearly unchecked, and the cold values can be much lower still, as Si₃N₄'s was at 100 K.", "at_300_k_w_per_m_k": 0.864, "along_x_y_and_z_at_300_k_w_per_m_k": [0.867, 0.824, 0.901], "by_temperature_w_per_m_k": {"100 K": 0.421, "150 K": 0.589, "200 K": 0.71, "250 K": 0.798, "300 K": 0.864, "400 K": 0.953, "500 K": 1.01, "600 K": 1.04}}, "dielectric_response": {"method": "Perturbation theory in r²SCAN+rVV10 by our DFT code, on a shifted 2×2×2 mesh, with the ions' part from the harmonic modes at Γ. One soft mode can dominate that part in a cell.", "known_error": "These weren't themselves checked against measurements. In 356 oxide cells both constants were a median 2% above those of a method in VASP, whose static constant erred by about 25% against measured oxides. That one was 1.6 to 1.8 times too high for five of nine films with much La or Zr, and only 0.4 to 0.6 of the four highest measured constants, those of Nb₂O₅, SrTa₂O₆, LaLuO₃ and a bismuth borate.", "electronic_dielectric_constant": 4.08, "static_dielectric_constant": 14.2, "mean_born_charges_e": {"Mg": 1.96, "N": -2.57, "O": -2.13, "Si": 3.24, "Sr": 2.57, "Zr": 4.47}}, "run_times": ["r²SCAN+rVV10 relaxation, perturbation theory with a field and Allen–Feldman sums in our DFT code (101 atoms): 463 s on 16 vCPUs (AMD EPYC)."]}